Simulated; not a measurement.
{"formula": "LaCo4Cu", "space_group": "P-6m2", "property": "magnetic ground state among collinear orders", "method": {"name": "r²SCAN", "program": "dft", "known_error": "On metals of V to Ni other than oxides and halides in our tests, it told rightly whether a magnet has a net moment or is an antiferromagnet in 82 of 96, made strong magnets' net moments 14% too large on average, and gave moments to 13 of 22 that have no magnetic order. Its competing phases and elements may have used any of our builds. Put on one zero, their energies agreed within 0.13 meV per atom in nine of ten, but about one magnetic run in fifty ended in another state."}, "notes": ["The moments are spins alone, and a site's is that within a sphere whose radius is about 0.4 of its atom's shortest bond.", "A label such as Co1 counts that element's sites, in the structure's order.", "Moments that are too large can reverse the polarisation's sign, as they do in iron.", "r²SCAN puts the magnetic metals Cr, Fe and Co too low in energy beside many of their compounds, so one that has been made can seem unstable, most of all where that element is among its competing phases.", "In our tests r²SCAN made most magnetic metals' net moments too large, a few by over half. A weak moment can be several times too large, and even a large one may not be real."], "caution": "Some of these results are doubtful; see the notes after them.", "values": {"magnetic_order": "ferromagnetic", "kind_of_order_is_decided_in_this_method": true, "net_moment_μB_per_formula_unit": 5.76, "magnetisation_T": 0.77, "site_moments_μB": {"La": -0.22, "Co1": 1.71, "Co2": 1.75}, "spin_polarisation_at_fermi_level_percent": -57, "list_of_orders": [{"order": "parallel spins", "energy_meV_per_magnetic_atom": 0}, {"order": "spins opposed in half of the Co1–Co2 pairs at 2.47 Å, none of the Co2–Co2 pairs at 2.50 Å and none at 2.53 Å", "energy_meV_per_magnetic_atom": 46}, {"order": "spins opposed in 1/3 of the Co1–Co2 pairs at 2.47 Å, 2/3 of the Co2–Co2 pairs at 2.50 Å and none at 2.53 Å", "energy_meV_per_magnetic_atom": 69}, {"order": "spins opposed in all of the Co1–Co2 pairs at 2.47 Å, none of the Co2–Co2 pairs at 2.50 Å and none at 2.53 Å", "energy_meV_per_magnetic_atom": 138}]}, "structure": {"cell": {"a": 5.031, "c": 3.998}, "sites": [["La", "1a", 0, 0, 0], ["Co", "1c", "1/3", "2/3", 0], ["Co", "3k", 0.4992, 0.5008, 0.5], ["Cu", "1e", "2/3", "1/3", 0]], "relaxed_in": "r²SCAN", "starting_structure": "a guess, made by putting other elements into another crystal's structure, and relaxing or resizing it with learned potentials"}, "ground_state": {"method": "r²SCAN", "program": "dft", "energy_above_hull_meV_per_atom": 121}, "notes_on_the_results": {"notes": ["By their coarse meshes of k-points, the list's energies can be several meV off.", "The polarisation is averaged over about 0.1 eV, and is negative since it favours the minority spin.", "The search of magnetic orders also led to another form, with space group Amm2 and 14.86 Å³ per atom, which is 8 meV per atom lower, and which the energy above the hull doesn't count. That form is ferromagnetic, with moments of up to 1.77 μB within atomic spheres.", "This is the lowest state, but for one that is told of below, found from 11 collinear starts. The list's distances and energies, per Co, are from rougher runs with fewer k-points, on the structure relaxed from parallel spins. With the two compared states relaxed and with the full k-points, the best other state (spins opposed in 1/3 of the Co1–Co2 pairs at 2.47 Å, 2/3 of Co2–Co2 at 2.50 Å and none at 2.53 Å) lies 13.9 meV per Co higher. The list leaves out further states, from +83 up.", "The best other state, which lay at +69 meV per Co in the rougher runs, has relaxed into a structure that differs from the ground state's by a strain of up to 3.2% and shifts of up to 0.19 Å. A start with parallel spins that is relaxed from there ends in another form, 8 meV per atom below the one whose results are given here. So the difference between the orders holds a change of structure, and isn't only a coupling of the spins."]}}